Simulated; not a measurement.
{"formula": "Co2CuGe", "space_group": "I4/mmm", "property": "relaxed structure and formation energy", "method": {"name": "r²SCAN", "program": "dft", "known_error": "On magnetic metals in our tests, it missed measured formation enthalpies by 0.08 eV per atom and volumes by 2% on average. Its competing phases and elements may have used any of our builds. Put on one zero, their energies agreed within 0.13 meV per atom in nine of ten, but about one magnetic run in fifty ended in another state."}, "notes": ["A learned potential took the relaxation's first steps, and DFT finished it. No distortion of lower symmetry was looked for, except any that an order of spins or orbitals brings, so the crystal may be unstable against one.", "The hull is built from a list of measured and predicted phases of these elements, in the same method. Most of those were relaxed by a learned potential and then loosely by DFT, which in a few left the potential's cell as it was.", "In our tests the cohesive energies of 22 transition metals missed by 0.4 eV per atom on average, and a compound carries its elements' errors in proportion.", "The states at the Fermi level are averaged over about 0.1 eV.", "The formation energy is relative to ferromagnetic fcc Co (lower in r²SCAN than its usual form), fcc Cu and diamond Ge.", "r²SCAN puts the magnetic metals Cr, Fe and Co too low in energy beside many of their compounds, so one that has been made can seem unstable, most of all where that element is among its competing phases. In our tests, the formation energies of CoSb, Co₂P, Zr₂Co, HfCo₂, FeGe, FeSi and Cr₃Si lay about 0.1 to 0.2 eV per atom above measured ones, but those of Pt's alloys with Cr or Fe (CrPt₃, FePt, FePt₃ and Fe₃Pt) lay about as far below.", "r²SCAN can give a metal moments that are too large, or that the real one lacks, and can choose the wrong order."], "values": {"formation_energy_eV_per_atom": 0.061, "energy_above_hull_meV_per_atom": 113, "cohesive_energy_eV_per_atom": 4.25, "band_gap_eV": 0.0, "states_at_fermi_level_per_eV_per_atom": 0.67, "unenhanced_sommerfeld_coefficient_mJ_per_K2_per_mol_of_atoms": 1.58, "density_g_per_cm3": 9.28, "volume_Å3_per_atom": 11.36, "magnetic_order": "antiferromagnetic", "kind_of_order_is_decided_in_this_method": true, "net_moment_μB_per_formula_unit": 0.0, "dimensions_of_bonding": 3, "is_polar": false, "nearest_neighbours_Å": {"Co–Cu": 2.46, "Co–Ge": 2.46}, "neighbours": {"Co": "4 Cu at 2.46 Å, 4 Ge at 2.46 Å and 4 Co at 2.77 Å", "Cu": "8 Co at 2.46 Å and 4 Ge at 2.77 Å", "Ge": "8 Co at 2.46 Å and 4 Cu at 2.77 Å"}, "shortest_distances_of_other_pairs_Å": {"Cu–Cu": 3.92, "Ge–Ge": 3.92}, "lowest_mixture_of_other_formulas": [{"formula": "CoGe", "space_group": "Pnma", "share_of_atoms": 0.5, "formation_energy_eV_per_atom": -0.104, "structure_is_by_analogy": true}, {"formula": "Co", "share_of_atoms": 0.25}, {"formula": "Cu", "share_of_atoms": 0.25}], "energy_above_that_mixture_meV_per_atom": 113}, "structure": {"cell": {"a": 3.92, "c": 5.914}, "sites": [["Co", "4d", 0, 0.5, 0.25], ["Cu", "2a", 0, 0, 0], ["Ge", "2b", 0, 0, 0.5]], "relaxed_in": "r²SCAN", "before_relaxation": {"source": "a calculated one from the Alexandria database", "space_group": "Fm-3m", "cell": {"a": 5.685}, "sites": [["Co", "8c", 0.25, 0.25, 0.25], ["Cu", "4a", 0, 0, 0], ["Ge", "4b", 0.5, 0.5, 0.5]]}}, "notes_on_the_results": {"notes": ["The crystal's relaxation began in space group Fm-3m with 4 atoms in the primitive cell, and didn't keep that symmetry.", "No other structure of this formula was found to lie lower."]}, "run_times": {"relaxation_and_ground_state": ["The learned potential PET-OMat, first guess at the structure, which DFT may not use (4 atoms): 8 s on 4 vCPUs (AMD EPYC).", "r²SCAN single point, 10 runs: from 5 s (4 atoms, 6×6×6 k-mesh, spin-polarised) to 24 s (8 atoms, 972 k-points, spin-polarised) on 4 vCPUs (AMD EPYC), summing to 2.1 min.", "r²SCAN single point (16 atoms, 256 k-points, spin-polarised, light settings): 12 s on 16 vCPUs (AMD EPYC).", "r²SCAN relaxation (4 atoms, 1,024 k-points, spin-polarised, 5 steps): 13 s on 4 vCPUs (AMD EPYC).", "r²SCAN relaxation, 2 runs (spin-polarised): 9 s (4 atoms, 17×17×17 k-mesh, 4 steps) and 12 s (8 atoms, 400 k-points, 5 steps) on 16 vCPUs (AMD EPYC).", "r²SCAN single point with band energies (8 atoms, 972 k-points, bands at 233 k-points, spin-polarised): 16 s on 16 vCPUs (AMD EPYC).", "Together these used 23 vCPU-minutes."]}}